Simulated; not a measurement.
{"film": "amorphous In–Ga–Zn oxide (In:Ga:Zn = 1:1:2)", "defect": "two H in an oxygen vacancy", "series": "Pairs of H in oxygen vacancies in amorphous In–Ga–Zn oxide (In:Ga:Zn = 1:1:2), from site to site", "method": "Plane-wave PAW DFT in our DFT code, at the one k-point (¼, ¼, ¼) and at the film's own fixed lattice. r²SCAN found the structures, with the middle of a smooth cutoff at 330 eV in the searches and then at 540 eV. HSE06, DD-PBE0 and HISS are single points at those structures, at 510 eV. DD-PBE0 has 1/ε∞ = 0.28 of exact exchange, by the film's calculated ε∞, and HISS is a double range-separated hybrid. An even number of electrons was relaxed without spin, and then tested for a lower magnetic state in r²SCAN, but in the hybrids only at saddles with a narrow gap. \"HSE06, relaxed\" is no single point, but has each structure converged again in HSE06. At each charge DFT relaxed starting structures about the site, and for a full shell that stayed there a learned potential proposed more. The lowest form at the site was taken, which needn't be the lowest in the cell. Where hops were searched, it then settled, step by step, into any lower minimum that it reaches with its electrons kept, either over less than 0.2 eV or, if that minimum is no hop away, by a way no higher than its lowest hop. Values are for the settled form unless they say otherwise. At charge 0 only forms with both H on metals were searched, and others may lie lower. At +2, which was searched less widely, the pair is H₂, or one H on metal with a hydroxyl near it. A formation energy has the Fermi level at the conduction edge, counts O from ½O₂ and H from ½H₂ at rest, and has Kumagai and Oba's correction for a charge's images. A level (q/q′) is the Fermi level at which those charges tie. Levels are counted from the same method's conduction edge in the perfect cell, with its atoms at rest, so a negative one is in the gap and a positive one in the band. That edge is at Γ, from a 2×2×2 mesh. Electrons that spread over more than a quarter of the atoms are the band's, and give no value. Atoms' shares and charges, lengths and harmonic wavenumbers are r²SCAN's. A free energy adds the ideal gas and three modes for each atom that comes or goes, and no other change in the film's vibrations or edges. To see whether the glass itself had relaxed, each full shell's form was undone, with any missing O put back in the best of up to 25 holes. A form one hop away wasn't, and may include such a gain. It's the end of one of the lowest few hops, and others may end lower. In, Ga and Zn count as bonded to O within 2.65, 2.35 and 2.5 Å, and to H within 2.45, 2.2 and 2.25. A bond to O is broken or made if it passes that by 0.15 Å on both sides. Coordinates are in Å from the O, the vacant site, the H or the middle of two H.", "film's_making": "The film is modelled by 8 cubic, periodic and stoichiometric cells of 162 atoms, with no surface and no hydrogen of their own. A learned potential cooled each from a melt, at 30 K/ps from 1,900 to 700 K, at no pressure. Most compositions were cooled more slowly, but those like this one then tend to crystallise. r²SCAN relaxed the cells to zero pressure, though a cube keeps a shear stress of about 1 GPa, and aged them: it put a vacancy (neutral, and +2) or a proton at each O, or a hydride beside each metal atom, relaxed, undid that and relaxed again, and kept any form that was over 0.04 eV lower with no O–O or metal–metal bond. A wider search can still find lower ones. A sputtered or ALD film isn't made so, and its structure may differ.", "known_errors": "At 34 sites r²SCAN's search was repeated with twice the effort and another seed. Of their 60 forms, 49 kept their energy within 0.05 eV. Seven came out lower, by up to 0.4 eV (about 30% of r²SCAN's gap), and four higher, by up to 0.75. Forms in five compositions were relaxed again in cells eight times as large, in r²SCAN at the lower cutoff and with no new search. Some bare vacancies then gave their electrons to the band, and fell by 0.4 to 1.5 eV (30% of r²SCAN's gap or more), so the small cell can hold forms that a film wouldn't. They were all three neutral ones whose filled level lay within 0.3 eV of the conduction edge, three of 13 from there to 0.7, and seven of nine at +1 within 0.6, but none of 13 deeper forms. With electrons kept at the defect, 39 levels moved by 0.05 eV (root mean square; 4% of that gap), and 81 formation energies by 0.06, but 20 others, in which more than five atoms move over 0.5 Å, by 0.18 (15%). At the same structures, 16 r²SCAN levels differed in VASP by 0.04 eV, and 40 formation energies by 0.07 (root mean squares; 3 and 5% of the gap). From each method's conduction edge, 29 levels lay on average 0.57 eV higher in r²SCAN than in the RPA with G₀W₀'s edge, and 0.40 higher in HSE06 (19 and 14% of G₀W₀'s gap). DD-PBE0's and HISS's differed from the RPA's by 2 and 5% of it (root mean squares), though their gaps are 17% wider.", "lab_check": "We found no measured thermodynamic level or formation energy of this defect in an amorphous film, so those and their trends with composition are unchecked. HSE06's gap of amorphous InGaZnO₄ is 21% under measured ones, and DD-PBE0's and HISS's are 8 to 9% over.", "cell": {"atoms": "In18 Ga18 Zn36 O90", "side_Å": 12.8, "film's_density_g/cm³": 5.67}, "site": "cell 6, site 116 (InZn3), an O that was chosen at random, apart from its cell's others", "that_O_in_the_perfect_film": {"its_metals_(and_how_many_O_each_has)": "Zn at 1.93 Å (4 O), Zn at 2.01 Å (5 O), In at 2.08 Å (5 O), Zn at 2.11 Å (4 O)", "Bader_charge_e": -1.27, "electron's_potential_energy_over_the_mean_at_O_eV": 0.13, "atoms_within_3.5_Å_xyz": "O 0.00 0.00 0.00; Zn 1.20 -1.05 1.09; Zn 0.71 1.53 -1.10; In -1.51 -1.25 -0.69; Zn -0.95 1.10 1.53; O -0.23 2.65 0.51; O 0.13 0.05 2.80; O -2.36 0.49 -1.57; O 2.66 0.14 1.49; O -0.34 -2.24 -2.07; O 0.63 0.61 -3.03; O 1.20 -2.86 1.36; O -2.98 -1.36 0.84"}, "cell's_gap_eV": {"r²SCAN": 1.37, "HSE06": 2.51, "DD-PBE0": 3.5, "HISS": 3.43, "HSE06, relaxed": 2.55}, "calculated_static_permittivity_in_the_correction": 11.5, "charges": [{"charge": "+2", "starting_structures": "31, of which 1 went to another place or bonding", "hydrogen_is": "one H on metal and a hydroxyl", "hydrogen": [{"nearest_O_Å": 2.569, "its_metals": "Zn at 1.75 Å (3 O), In at 1.90 Å (4 O), Zn at 1.98 Å (3 O)", "other_H_Å": 4.15, "Bader_charge_e": -0.47}, {"nearest_O_Å": 0.997, "next_O_Å": 1.7, "between_those_O_Å": 2.69, "nearest_O's_metals": "Zn at 1.96 Å (3 O), Zn at 1.96 Å (4 O), In at 2.44 Å (6 O)", "other_H_Å": 4.15, "Bader_charge_e": 0.62}], "from_the_chosen_site_Å": 2.1, "film's_change": {"furthest_move": "Zn by 0.98 Å", "move_over_0.5_Å": "1 Zn", "bonds_broken": "2 Zn–O", "bonds_made": "1 Zn–O"}, "atoms_within_3.5_Å_xyz": "Zn 0.67 0.09 0.30; O -1.25 0.49 0.41; H 1.28 -1.33 -0.95; H -1.28 1.33 0.95; O 1.33 1.52 -0.84; Zn -1.65 0.92 -1.46; O 1.60 -0.97 1.57; O -0.75 -0.43 -2.62; O -1.62 -2.31 -0.27; In -0.13 -2.28 -1.80; Zn 2.60 -2.06 -0.07; In -2.94 -1.15 1.06", "H's_wavenumbers_cm⁻¹": [3098, 1458, 1101, 1037, 902, 627], "formation_energy_eV": {"r²SCAN": 2.44, "HSE06": 2.66, "DD-PBE0": 3.51, "HISS": 3.55, "HSE06, relaxed": 2.72}, "of_which_the_images'_correction_in_r²SCAN_eV": 0.51, "to_add_for_a_free_energy_eV": {"for its O, against 0.2 bar of O₂": {"100 °C": -0.39}, "for its H, against 0.05 bar of H₂": {"100 °C": 0.74}, "note": "Those two gases can't be in equilibrium together. In H₂, water sets a far lower potential for O, which wasn't calculated."}}, {"charge": "+1", "starting_structures": "2, of which 1 gave electrons to the conduction band", "hydrogen_is": "two H on metals", "hydrogen": [{"nearest_O_Å": 2.534, "its_metals": "Zn at 1.69 Å (3 O), Zn at 1.75 Å (4 O)", "other_H_Å": 2.362, "Bader_charge_e": -0.33}, {"nearest_O_Å": 2.271, "its_metals": "Zn at 1.67 Å (3 O), In at 1.81 Å (4 O)", "other_H_Å": 2.362, "Bader_charge_e": -0.3}], "from_the_chosen_site_Å": 0.83, "film's_change": {"furthest_move": "Zn by 0.76 Å", "move_over_0.5_Å": "1 Zn and 1 O", "bonds_broken": "3 Zn–O", "bonds_made": "2 Zn–O"}, "formation_energy_eV": {"r²SCAN": 4.73, "HSE06": 5.28, "DD-PBE0": 5.82, "HISS": 6.18, "HSE06, relaxed": 5.28}, "of_which_the_images'_correction_in_r²SCAN_eV": 0.13}, {"charge": "0", "starting_structures": "39", "hydrogen_is": "two H on metals", "hydrogen": [{"nearest_O_Å": 2.672, "its_metals": "Zn at 1.69 Å (4 O), Zn at 1.71 Å (3 O)", "other_H_Å": 2.533, "Bader_charge_e": -0.46}, {"nearest_O_Å": 2.439, "its_metals": "In at 1.73 Å (4 O), Zn at 1.88 Å (3 O)", "other_H_Å": 2.533, "Bader_charge_e": -0.37}], "from_the_chosen_site_Å": 0.77, "film's_change": {"furthest_move": "Zn by 0.72 Å", "move_over_0.5_Å": "1 Zn", "bonds_broken": "3 Zn–O", "bonds_made": "2 Zn–O"}, "atoms_within_3.5_Å_xyz": "H 0.80 0.66 -0.73; H -0.80 -0.66 0.73; Zn 1.04 -0.27 0.68; In -1.64 -0.63 -0.78; Zn 0.60 2.22 -1.34; O 1.12 -2.05 1.29; O -0.11 0.83 2.61; O -0.50 -1.51 -2.30; O -2.14 1.26 -1.49; O 2.49 0.84 1.33; Zn -1.31 2.04 1.77; O -0.47 3.20 0.41", "H's_wavenumbers_cm⁻¹": [1794, 1577, 905, 785, 612, 441], "formation_energy_eV": {"r²SCAN": 3.44, "HSE06": 3.3, "DD-PBE0": 3.33, "HISS": 3.53, "HSE06, relaxed": 3.29}, "a_lower_form_one_hop_away": {"hop": "from two H on metals to H₂", "barrier_in_r²SCAN_eV": 0.94, "formation_energy_eV": {"r²SCAN": 3.05, "HSE06": 2.92, "DD-PBE0": 2.96, "HISS": 3.23, "HSE06, relaxed": 2.92}}, "to_add_for_a_free_energy_eV": {"for its O, against 0.2 bar of O₂": {"100 °C": -0.39}, "for its H, against 0.05 bar of H₂": {"100 °C": 0.61, "250 °C": 0.84}, "note": "Those two gases can't be in equilibrium together. In H₂, water sets a far lower potential for O, which wasn't calculated."}}], "level_(+2/0)_from_the_conduction_edge_eV": {"r²SCAN": 0.5, "HSE06": 0.32, "DD-PBE0": -0.09, "HISS": -0.01, "HSE06, relaxed": 0.29}, "that_level_with_the_lower_forms_one_hop_away_eV": {"r²SCAN": 0.31, "HSE06": 0.13, "DD-PBE0": -0.28, "HISS": -0.16, "HSE06, relaxed": 0.1}, "stable_charge_at_the_conduction_edge,_before_any_hop": {"r²SCAN": "+2", "HSE06": "+2", "DD-PBE0": "0", "HISS": "0", "HSE06, relaxed": "+2"}, "those_methods_agree_on_it": false, "formation_energy_of_this_site's_vacancy_with_no_H,_before_any_settling_elsewhere,_by_charge_eV": {"+2": {"r²SCAN": 3.1, "HSE06": 3.49, "DD-PBE0": 4.42, "HISS": 4.69, "HSE06, relaxed": 3.52}, "0": {"r²SCAN": 2.9, "HSE06": 2.65, "DD-PBE0": 2.71, "HISS": 3.01, "HSE06, relaxed": 2.65}}, "energy_of_filling_it_from_H₂,_for_each_H,_with_electrons_at_the_conduction_edge_eV": {"from charge 0 to 0": {"r²SCAN": 0.27, "HSE06": 0.33, "DD-PBE0": 0.31, "HISS": 0.26, "HSE06, relaxed": 0.32}, "from charge +2 to 0": {"r²SCAN": 0.17, "HSE06": -0.09, "DD-PBE0": -0.55, "HISS": -0.58, "HSE06, relaxed": -0.11}}, "notes": ["At charge +1, the program warns of unconfirmed_state in r²SCAN, HSE06, DD-PBE0, HISS and relaxed HSE06."], "note_on_the_runs": "A run of rough relaxations has up to four, with the time of all and the steps of the longest.", "run_times": ["rough r²SCAN relaxations of a search, in our DFT code, 24 runs (162 to 163 atoms): 49 to 404 s each on 8 vCPUs (AMD EPYC, Intel Xeon).", "relaxations with a learned potential, and not DFT, 2 runs (163 atoms): 3 to 6 s each on one shared H100.", "r²SCAN relaxation and single point, in our DFT code, 4 runs (162 to 163 atoms): 213 to 1,325 s each on 8 vCPUs (AMD EPYC).", "single points in HSE06, DD-PBE0, HISS, with the search for lower states, in our DFT code, 4 runs (162 to 163 atoms): 41 to 179 s each on one H200.", "HSE06 relaxation and single point, in our DFT code, 4 runs (162 to 163 atoms): 20 to 72 s each on one H200.", "r²SCAN force constants by finite differences, in our DFT code, 3 runs (162 to 163 atoms): 219 to 597 s each on 8 vCPUs (AMD EPYC).", "the molecule O₂ in each method, in our DFT code (2 atoms): 54 s on one H200.", "the molecule H₂ in each method, in our DFT code (2 atoms): 43 s on one H200.", "r²SCAN relaxation and single point, in our DFT code (162 atoms): 12 s on one H200.", "single points in r²SCAN, HSE06, DD-PBE0, HISS, with the search for lower states, in our DFT code (162 atoms): 113 s on one H200.", "single points in HSE06, with the search for lower states, in our DFT code (162 atoms): 34 s on one H200."]}